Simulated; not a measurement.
{"formula": "TiMnIrGa", "space_group": "I-4m2", "property": "orbital make-up of the electronic states", "method": {"name": "r²SCAN, with Löwdin's projections of the states", "program": "our DFT code", "known_error": "In our tests on 61 crystals, our DFT code and VASP agreed within 0.05 eV on a centre and 1 point on a share nine times in ten, but another choice of orbitals often changes a share by 10 to 60% of itself, and typically moves a centre by 0.1 eV, or by 0.3 for an early metal's d and 0.7 for a metal's p."}, "notes": ["Our DFT code projects the states on free atoms' orbitals, made orthogonal by Löwdin's method, and our own script averages over energy, so counts and shares are approximate.", "A shell's centre is the mean energy of the middle 80% of its filled states, over all its element's atoms, and its marks are the means around their 10% and 90% points. Its count includes its share of the bonds, so a formally empty shell has one too.", "Energies are from the valence-band top, and states are counted down to −12 eV, or −17 for Ti 3d, Ga 4s and Ga 4p. A shell may have gaps between its marks, so its centre is a mean and needn't be a level. Weight in a distant band can pull a mark far out, and the centre too.", "The shares of the highest filled and the lowest empty state are means over any states that are degenerate with them. Those within 0.3 eV can differ, since a flatter band nearby can outweigh that state.", "The rest of the states lies in shells that aren't named, such as most elements' outer s, or in no orbital, as between the atoms. Most metals' empty p shells aren't projected on, so their neighbours' counts and shares take in part of that weight.", "These states are calculated without spin–orbit coupling, which would split Ir 5d.", "The remaining notes are on the crystal's structure and ground state.", "r²SCAN can choose the wrong magnetic order, or give one to a crystal that really has none."], "caution": "The crystal's structure or ground state is in some doubt; see the notes after the results.", "structure": {"cell": {"a": 4.442, "c": 5.847}, "sites": [["Ti", "2a", 0, 0, 0], ["Mn", "2c", 0, 0.5, 0.25], ["Ir", "2d", 0, 0.5, 0.75], ["Ga", "2b", 0, 0, 0.5]], "relaxed_in": "r²SCAN", "starting_structure": "a calculated one from the Open Quantum Materials Database"}, "values": {"filled_shells": {"Ti 3d": {"electrons_per_atom": 2.9, "centre_eV": -2.41, "lower_mark_eV": -5.3, "upper_mark_eV": -0.4}, "Mn 3d": {"electrons_per_atom": 5.6, "centre_eV": -3.08, "lower_mark_eV": -4.7, "upper_mark_eV": -0.9}, "Ir 5d": {"electrons_per_atom": 8.0, "centre_eV": -3.44, "lower_mark_eV": -5.2, "upper_mark_eV": -1.8}, "Ga 4s": {"electrons_per_atom": 1.2, "centre_eV": -7.84, "lower_mark_eV": -9.4, "upper_mark_eV": -3.1}, "Ga 4p": {"electrons_per_atom": 2.8, "centre_eV": -3.83, "lower_mark_eV": -6.3, "upper_mark_eV": -0.9}}, "shares_within_0.3_eV_of_the_valence_band_top_percent": {"Ti 3d": 35, "Mn 3d": 31, "Ir 5d": 14, "Ga 4p": 13, "Ga 4s": 1, "the rest": 6}, "shares_within_0.3_eV_of_the_conduction_band_bottom_percent": {"Mn 3d": 41, "Ti 3d": 37, "Ir 5d": 10, "Ga 4p": 4, "Ga 4s": 1, "the rest": 7}, "shares_of_the_highest_filled_state_percent": {"Ti 3d": 35, "Mn 3d": 34, "Ir 5d": 14, "Ga 4p": 11, "the rest": 6}, "shares_of_the_lowest_empty_state_percent": {"Ti 3d": 45, "Mn 3d": 36, "Ir 5d": 6, "Ga 4p": 3, "Ga 4s": 2, "the rest": 9}}, "ground_state": {"method": "r²SCAN", "program": "our DFT code", "energy_above_hull_meV_per_atom": 28, "magnetic_order": "antiferromagnetic"}, "notes_on_the_results": {"notes": ["The remaining notes are on the crystal's structure and ground state.", "The crystal's relaxation began in space group F-43m with 4 atoms in the primitive cell, and didn't keep that symmetry.", "Calculated moments can open a gap as narrow as this crystal's in one that is really a metal, as r²SCAN's do in TaSe₂, though a real gap may also be wider."]}, "run_times": {"this_property": ["Our DFT code, r²SCAN single point with density of states (16 atoms, 6×6×6 k-mesh, 10×10×10 k-mesh for the density of states, spin-polarised): 66 s on 16 vCPUs (AMD EPYC)."]}}